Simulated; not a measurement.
{"formula": "ScAsSe", "space_group": "I4/mmm", "property": "relaxed structure and formation energy", "method": {"name": "r²SCAN", "program": "dft", "known_error": "On compounds other than oxides and halides in our tests, it missed measured formation enthalpies by 0.06 eV per atom and volumes by 1.6% on average. Its competing phases and elements may have used any of our builds. Put on one zero, their energies agreed within 0.13 meV per atom in nine of ten, but about one magnetic run in fifty ended in another state."}, "notes": ["A learned potential took the relaxation's first steps, and DFT finished it. No distortion of lower symmetry was looked for, except any that an order of spins or orbitals brings, so the crystal may be unstable against one.", "The hull is built from a list of measured and predicted phases of these elements, in the same method. Most of those were relaxed by a learned potential and then loosely by DFT, which in a few left the potential's cell as it was.", "In our tests the cohesive energies of 22 transition metals missed by 0.4 eV per atom on average, and a compound carries its elements' errors in proportion.", "The states at the Fermi level are averaged over about 0.1 eV.", "The formation energy is relative to hcp Sc (ferromagnetic in r²SCAN, unlike the real metal; the moments lower that metal by about 40 meV per Sc atom), black As (not its usual form) and trigonal Se."], "values": {"formation_energy_eV_per_atom": -1.359, "energy_above_hull_meV_per_atom": 90, "cohesive_energy_eV_per_atom": 4.5, "band_gap_eV": 0.0, "states_at_fermi_level_per_eV_per_atom": 0.1, "unenhanced_sommerfeld_coefficient_mJ_per_K2_per_mol_of_atoms": 0.24, "density_g_per_cm3": 5.59, "volume_Å3_per_atom": 19.7, "magnetic_order": "none", "dimensions_of_bonding": 3, "is_polar": false, "nearest_neighbours_Å": {"As–As": 2.65, "Sc–Se": 2.77}, "neighbours": {"Sc": "5 Se (4 at 2.77 and 1 at 2.87 Å) and 4 As at 3.02 Å", "As": "4 As at 2.65 Å and 4 Sc at 3.02 Å", "Se": "5 Sc (4 at 2.77 and 1 at 2.87 Å)"}, "shortest_distances_of_other_pairs_Å": {"Sc–Sc": 3.75}, "lowest_mixture_of_other_formulas": [{"formula": "Sc2Se3", "space_group": "Fddd", "share_of_atoms": 0.556, "formation_energy_eV_per_atom": -1.97, "structure_is_from": "the Materials Project"}, {"formula": "ScAs", "space_group": "Fm-3m", "share_of_atoms": 0.222, "formation_energy_eV_per_atom": -1.593, "structure_is_from": "the Materials Project"}, {"formula": "As", "share_of_atoms": 0.222}], "energy_above_that_mixture_meV_per_atom": 90}, "structure": {"cell": {"a": 3.752, "c": 16.796}, "sites": [["Sc", "4e", 0, 0, 0.1407], ["As", "4c", 0, 0.5, 0], ["Se", "4e", 0, 0, 0.3116]], "relaxed_in": "r²SCAN", "before_relaxation": {"source": "a calculated one from the Alexandria database", "space_group": "I4/mmm", "cell": {"a": 3.761, "c": 16.903}, "sites": [["Sc", "4e", 0, 0, 0.1407], ["As", "4c", 0, 0.5, 0], ["Se", "4e", 0, 0, 0.3111]]}}, "notes_on_the_results": {"notes": ["Through its 4 As and 5 Se, Sc shares faces with 5 Sc, edges with 4 Sc, and corners with 8 Sc.", "Another structure of this formula, one built by analogy in space group P4/nmm, lies 26 meV per atom below the crystal. That structure has a formation energy of −1.385 eV per atom and 19.5 Å³ per atom, and is listed with 6 atoms in its primitive cell. On its own mesh of k-points, that structure's gap is zero in r²SCAN.", "No lower state came from starting with parallel spins.", "It has no gap, as the valence and conduction bands overlap, by at least 0.34 eV."]}, "run_times": {"relaxation_and_ground_state": ["The learned potential PET-MAD, first guess at the structure, which DFT may not use (6 atoms): 10 s on 4 vCPUs (Intel Xeon).", "r²SCAN single point, 6 runs (6 atoms): from 7 s (400 k-points, light settings) to 12 s (800 k-points) on 4 vCPUs, summing to 61 s.", "r²SCAN relaxation (6 atoms, 144 k-points, 6 steps): 14 s on 4 vCPUs (Intel Xeon).", "r²SCAN relaxation (6 atoms, 800 k-points, 5 steps): 12 s on 16 vCPUs (AMD EPYC).", "r²SCAN single point with band energies, 3 runs (6 atoms, 512 k-points): from 11 s (bands at 69 k-points) to 17 s (bands at 184 k-points) on 4 vCPUs (AMD EPYC), summing to 44 s.", "r²SCAN single point with band energies (6 atoms, 512 k-points, bands at 547 k-points): 11 s on 16 vCPUs (AMD EPYC).", "Together these used 15 vCPU-minutes."]}}